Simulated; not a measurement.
{"formula": "Cs3Sb2Br9", "space_group": "P-3m1", "property": "relaxed structure and ground state", "method": {"name": "rVV10", "program": "VASP 6.6.1", "in_general": "The crystal is relaxed with density functional theory in VASP, a plane-wave PAW code, using rVV10, a nonlocal van der Waals functional, with spin. DFT starts from a learned potential's guess (PET-MAD or PET-OMat) where that lies near the starting structure, and from the starting structure too where the guess goes far. A few collinear magnetic orders are tried wherever a moment survives, and the relaxation keeps the starting symmetry unless such an order lowers it. All this is at 0 K, for perfectly ordered crystals, without zero-point energy, spin–orbit coupling or a Hubbard U. VASP gives the energies, forces and stresses, and our own optimiser moves the atoms and the cell, with the stress corrected for the finite cutoff."}, "structure": {"cell": {"a": 7.857, "c": 9.748}, "sites": [["Cs", "1a", 0, 0, 0], ["Cs", "2d", "1/3", "2/3", 0.3305], ["Sb", "2d", "1/3", "2/3", 0.8052], ["Br", "3e", 0.5, 0, 0], ["Br", "6i", 0.1641, 0.8359, 0.6576]], "relaxed_in": "rVV10", "starting_structure": "a measured one from the Crystallography Open Database", "before_relaxation": {"space_group": "P-3m1", "cell": {"a": 7.93, "c": 9.716}, "sites": [["Cs", "1a", 0, 0, 0], ["Cs", "2d", "1/3", "2/3", 0.315], ["Sb", "2d", "1/3", "2/3", 0.82], ["Br", "3e", 0.5, 0, 0], ["Br", "6i", 0.163, 0.837, 0.655]]}}, "values": {"volume_Å3_per_atom": 37.22, "density_g_per_cm3": 4.34, "formation_energy_eV_per_atom": -1.216, "band_gap_eV": 1.75, "least_direct_gap_eV": 1.77, "magnetic_order": "none"}, "measured": ["Measured at an unlisted temperature: a = 7.930 Å and c = 9.716 Å (Izvestiya Akademii Nauk SSSR, Neorganicheskie Materialy 29, 410, 1993; COD 1537138). The relaxed volume is 1.5% smaller. In the measured cell, the relaxed fractional coordinates put every atom within 0.16 Å of its measured place."], "notes_on_the_results": {"notes": ["Relaxed Cs₃Sb₂Br₉: space group P-3m1, 14 atoms in the primitive cell, 37.22 Å³ per atom, 4.34 g/cm³", "Neighbours: Cs1 has 12 Br (6 at 3.93 and 6 at 4.02 Å) [CsBr₁₂ cuboctahedron]. Cs2 has 12 Br (9 at 3.93 and 3 at 3.94 Å) [CsBr₁₂ cuboctahedron]. Sb has 6 Br (3 at 2.72 and 3 at 2.96 Å) [SbBr₆ octahedron, angles 83 to 95°]. Br1 has 2 Sb at 2.96 Å (180° apart) and 4 Cs (2 at 3.93 and 2 at 3.94 Å). Br2 has 1 Sb at 2.72 Å and 4 Cs (3 at 3.93 and 1 at 4.02 Å).", "DFT ends in this structure both from the starting structure and from a learned potential's guess.", "Formation energy: −1.216 eV per atom, from bcc Cs (space group Im-3m), rhombohedral Sb (space group R-3m) and solid Br₂ (space group Cmce).", "Magnetism: no moments survive from a start with parallel spins.", "Band gap (rVV10): 1.75 eV, indirect, from a point near k = (0.09, 0.09, 0) to Γ. At their nearest, the two edges' k-points lie 0.14 Å⁻¹ apart. The least direct gap is 1.77 eV, at Γ. Here k is in the reciprocal axes of the conventional cell."]}, "run_times": {"this_calculation": ["VASP, rVV10 single point, 2 runs (14 atoms, 18 k-points, spin-polarised, light settings): 92 s to 2.1 min each on 16 vCPUs (Intel Xeon).", "The learned potential PET-OMat, finite-difference Hessian to precondition DFT's relaxation, 3 runs (14 atoms): 11 to 13 s each on 4 vCPUs (AMD EPYC), summing to 36 s.", "VASP, rVV10 relaxation, 3 runs (14 atoms): from 4.8 min (9 k-points, 5 steps) to 6.3 min (18 k-points, 5 steps) on 16 vCPUs, summing to 17 min.", "VASP, rVV10 single point with band energies (14 atoms, 18 k-points, bands at 59 k-points): 4.5 min on 16 vCPUs (AMD EPYC).", "Together these used 6.6 vCPU-hours."]}}